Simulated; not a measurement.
{"formula": "Ge2Se3S", "space_group": "Cm", "property": "band gap under pressure", "method": {"name": "r²SCAN+rVV10, from cells of slightly less and more volume with the shape and atoms relaxed, at 0 K", "program": "dft", "known_error": "In our tests of r²SCAN on nine mostly stiff crystals without moments, the gap's dE/d ln V was on average 1.0 eV from the measured one and its dE/dP 7 meV per GPa, though a soft crystal's error per GPa can be many times that."}, "notes": ["Its molecules, chains or layers are only weakly bound to one another, so the modulus, and any slope per GPa, is rough.", "The remaining notes are on the crystal's structure and ground state.", "The gap in r²SCAN+rVV10 is typically 20 to 30% too narrow, by our tests."], "caution": "Some of these results are doubtful; see the notes after them.", "structure": {"cell": {"a": 10.997, "b": 6.062, "c": 6.196, "beta": 124.58}, "sites": [["Ge", "4b", 0, 0.2476, 0], ["Se", "2a", 0.1346, 0, 0.355], ["Se", "2a", 0.3659, 0, 0.081], ["Se", "2a", 0.6286, 0, 0.9065], ["S", "2a", 0.8751, 0, 0.6771]], "relaxed_in": "r²SCAN+rVV10", "starting_structure": "a calculated one from the Open Quantum Materials Database"}, "values": {"gap_slope_with_pressure_meV_per_GPa": -230, "gap_slope_with_log_volume_eV": 2.72, "least_direct_gap_slope_with_log_volume_eV": 1.58, "hydrostatic_bulk_modulus_GPa": 11.8}, "ground_state": {"method": "r²SCAN+rVV10", "program": "dft", "energy_above_hull_meV_per_atom": 43, "band_gap_eV": 1.37, "magnetic_order": "none"}, "notes_on_the_results": {"notes": ["With 2% less and more volume (steps of 0.02 in ln V), and the shape and atoms relaxed, the pressure changes by +0.26 and −0.22 GPa, which is a bulk modulus of 11.8 GPa. Each 1% of volume changes a by 0.43%, b by 0.09% and c by 0.52%, and the angles too.", "The r²SCAN+rVV10 gap changes by −55 meV when squeezed and by +54 meV when stretched, so dE/d ln V is 2.72 eV and dE/dP is −229.7 meV per GPa.", "The least direct gap changes by −30 meV when squeezed and by +33 meV when stretched, so its dE/d ln V is 1.58 eV and its dE/dP is −133.2 meV per GPa.", "In this method a strain lowers the structure's energy, so it is mechanically unstable, and these results are for it with its symmetry kept."]}, "run_times": {"this_property": ["r²SCAN+rVV10 relaxation in a fixed cell, 7 runs (6 atoms, 6×6×6 k-mesh): from 11 s (2 steps) to 20 s (5 steps) on 16 vCPUs (AMD EPYC), summing to 1.8 min.", "r²SCAN+rVV10 single point with band energies, 3 runs (6 atoms): from 12 s (48 k-points, bands at 66 k-points) to 15 s (60 k-points, bands at 67 k-points) on 4 vCPUs (AMD EPYC), summing to 41 s.", "Together these used 31 vCPU-minutes."]}}